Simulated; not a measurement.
{"formula": "NiCoSnF6", "space_group": "P312", "property": "magnetic ordering temperature, exchange couplings and magnons", "method": {"name": "r²SCAN+U (U = 2.4 eV on Ni and 2.3 eV on Co) fit to collinear orders' energies, with a classical Monte Carlo", "program": "The DFT code and UppASD 6.0.2", "known_error": "On oxides and fluorides with a U it was mostly too low, and came within a quarter of the measured ordering temperature for 7 of 9 in our first test but only 1 of 11 in a second, where it gave 0.1 to 2 times the measured one, and it was far too high for a ferromagnetic iodide."}, "notes": ["The couplings are from the energies of collinear orders, with the relaxed crystal held. 17 runs were made, in cells of up to 18 atoms. The k-meshes have 36 to 81 points.", "The Curie–Weiss temperature is much rougher than an ordering temperature, and can have the wrong sign where couplings compete.", "With a U the couplings and magnons may still be too strong. Classical spins order too low, which can hide that in the temperature.", "The values leave out spin–orbit coupling.", "The remaining notes are on the crystal's structure and ground state.", "In our tests on five chlorides and bromides, the gap in r²SCAN with a U was up to 1.5 eV too narrow. We have tested no fluoride, whose gap may be several eV too narrow.", "r²SCAN+U can choose the wrong magnetic order, or give one to a crystal that really has none."], "caution": "Some of these results are doubtful; see the notes after them.", "values": {"neel_temperature_K": null}, "structure": {"cell": {"a": 5.327, "c": 5.112}, "sites": [["Ni", "1a", 0, 0, 0], ["Co", "1c", "1/3", "2/3", 0], ["Sn", "1f", "2/3", "1/3", 0.5], ["F", "6l", 0.0232, 0.3285, 0.2133]], "relaxed_in": "r²SCAN+U (U = 2.4 eV on Ni and 2.3 eV on Co)", "starting_structure": "a calculated one from the Alexandria database"}, "ground_state": {"method": "r²SCAN+U", "program": "dft", "energy_above_hull_meV_per_atom": 56, "magnetic_order": "antiferromagnetic"}, "notes_on_the_results": {"notes": ["The fit is too poor for any of the figures below to be given as a value. Such a misfit comes from couplings of more than two spins, from orbitals that are filled differently in different orders, or from longer couplings than could be fitted.", "They are fitted to E = −Σ J e·e over pairs of unit vectors, so a positive J favours parallel spins. There are 7 couplings, out to 6.2 Å, which take in those of longer bonds. Of the couplings, 5 are too small to tell from none, and taken as none. The fit misses the energies by 0.17 meV per spin, where those energies span 2.4 meV per spin. The spins are Ni 2.0 and Co 3.0 μB, by the orders' net moments.", "The chief couplings in meV, each with the first atom's number of such neighbours and how their spins lie: Ni–Co +0.63 (3 at 3.08 Å, parallel); Ni–Ni −0.32 (2 at 5.11 Å, opposed).", "All of one atom's couplings add up to: Ni +2.55, Co +1.90 meV. In such a sum each counts as positive where it favours this order. In the model, parallel spins lie 0.32 meV per spin above this order, with the structure held.", "In the model this order is stable against every small turn, so no spiral, canting or other order lies lower.", "In a classical Monte Carlo (UppASD) it orders at 5.4 K, against 8.7 K in mean field. The Curie–Weiss temperature is +6.0 K.", "Magnons, by UppASD's linear spin-wave theory without anisotropy: their band is 3.6 meV wide, and long waves travel at 0.19 km/s.", "With the same couplings, quantum spins that all had one S would have mean-field and Curie–Weiss temperatures (S + 1)/S times as large as these classical ones. But the model's moments differ in size, and if the real spins do too, no such factor holds."]}, "run_times": {"this_property": ["r²SCAN+U single point, 17 runs (spin-polarised): from 14 s (9 atoms, 81 k-points) to 35 s (18 atoms, 36 k-points) on 4 vCPUs (AMD EPYC), summing to 7.0 min.", "UppASD, classical Heisenberg Monte Carlo temperature scan with the model's ground state and spin waves (4 spins and 8 couplings per cell, supercells of some thousands of spins): 38 s on 16 vCPUs (AMD EPYC).", "Together these used 38 vCPU-minutes."]}}